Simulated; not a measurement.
{"formula": "BaHgF4", "space_group": "C2/c", "property": "relaxed structure and formation energy", "method": {"name": "r²SCAN", "program": "dft", "known_error": "On oxides and halides in our tests, it missed measured formation enthalpies by 0.07 eV per atom and volumes by 1% on average. Its competing phases and elements may have used any of our builds. Put on one zero, their energies agreed within 0.13 meV per atom in nine of ten, but about one magnetic run in fifty ended in another state."}, "notes": ["A learned potential took the relaxation's first steps, and DFT finished it. No distortion of lower symmetry was looked for, except any that an order of spins or orbitals brings, so the crystal may be unstable against one.", "The values with spin–orbit coupling rest on a further run, with no atom moved. All the others leave it out.", "The hull is built from a list of measured and predicted phases of these elements, in the same method. Most of those were relaxed by a learned potential and then loosely by DFT, which in a few left the potential's cell as it was.", "A label such as F1 counts that element's sites, in the structure's order.", "The formation energy is relative to bcc Ba, solid Hg and F₂ molecules.", "The gap of a halide in r²SCAN is typically 25 to 35% too narrow, by our tests.", "With spin–orbit coupling a gap in r²SCAN is usually too narrow, so it needn't be nearer the real one than the gap without."], "values": {"formation_energy_eV_per_atom": -2.879, "energy_above_hull_meV_per_atom": 26, "cohesive_energy_eV_per_atom": 3.88, "band_gap_eV": 3.16, "gap_is_direct": false, "least_direct_gap_eV": 3.21, "density_g_per_cm3": 6.36, "volume_Å3_per_atom": 18.01, "magnetic_order": "none", "formation_energy_with_spin_orbit_eV_per_atom": -2.87, "band_gap_with_spin_orbit_eV": 3.06, "least_direct_gap_with_spin_orbit_eV": 3.1, "dimensions_of_bonding": 3, "is_polar": false, "nearest_neighbours_Å": {"Hg–F": 2.11, "Ba–F": 2.64}, "neighbours": {"Ba": "8 F (4 at 2.64, 2 at 2.67 and 2 at 2.69 Å)", "Hg": "6 F (2 at 2.11, 2 at 2.44 and 2 at 2.60 Å, the nearest two 180° apart)", "F1": "1 Hg at 2.11 Å and 2 Ba at 2.64 and 2.69 Å", "F2": "2 Hg at 2.44 and 2.60 Å and 2 Ba at 2.64 and 2.67 Å"}, "lowest_mixture_of_other_formulas": [{"formula": "Ba2HgF6", "space_group": "P-3", "share_of_atoms": 0.75, "formation_energy_eV_per_atom": -3.334, "structure_is_from": "our own calculations"}, {"formula": "HgF2", "space_group": "Fm-3m", "share_of_atoms": 0.25, "formation_energy_eV_per_atom": -1.614, "structure_is_from": "the Materials Project"}], "energy_above_that_mixture_meV_per_atom": 26}, "structure": {"cell": {"a": 12.724, "b": 6.076, "c": 6.129, "beta": 114.15}, "sites": [["Ba", "4e", 0, 0.2335, 0.25], ["Hg", "4c", 0.25, 0.25, 0], ["F", "8f", 0.1155, 0.4375, 0.0257], ["F", "8f", 0.1393, 0.0327, 0.6444]], "relaxed_in": "r²SCAN", "before_relaxation": {"source": "a calculated one from the Open Quantum Materials Database", "space_group": "C2/c", "cell": {"a": 12.658, "b": 5.974, "c": 6.024, "beta": 114.63}, "sites": [["Ba", "4e", 0, 0.2323, 0.25], ["Hg", "4c", 0.25, 0.25, 0], ["F", "8f", 0.1127, 0.4413, 0.0301], ["F", "8f", 0.1424, 0.031, 0.6465]]}}, "notes_on_the_results": {"notes": ["Through its 8 F, Ba shares edges with 4 Ba and 4 Hg, and corners with 4 Hg. Through its 6 F, Hg shares edges with 4 Ba, and corners with 4 Ba and 4 Hg (Hg–F–Hg 118°).", "Another structure of this formula, one built by analogy with a form of BaZnF₄, in space group Cmc2_1, lies 6 meV per atom above the crystal.", "The relaxed crystal is itself among the listed phases, one from Alexandria.", "No moments survive from a start with parallel spins.", "The band gap is indirect, from a point near k = (0.75, 0, −0.15) to Γ. The least direct gap lies at Γ. Here k is in the reciprocal axes of the conventional cell."]}, "run_times": {"relaxation_and_ground_state": ["The learned potential PET-MAD, first guess at the structure, which DFT may not use (12 atoms): 12 s on 4 vCPUs (AMD EPYC).", "r²SCAN single point, 3 runs (12 atoms): from 7 s (32 k-points) to 25 s (48 k-points, spin-polarised) on 4 vCPUs (Intel Xeon), summing to 51 s.", "r²SCAN relaxation (12 atoms, 48 k-points, 7 steps): 24 s on 4 vCPUs (Intel Xeon).", "r²SCAN single point with band energies (12 atoms, 48 k-points, bands at 107 k-points): 8 s on 16 vCPUs (AMD EPYC).", "r²SCAN single point with band energies (12 atoms, 48 k-points, bands at 16 k-points): 10 s on 4 vCPUs (Intel Xeon).", "r²SCAN+SOC single point with band energies, 2 runs (12 atoms, 32 k-points): 6 s (bands at 11 k-points) and 10 s (with a search for the band edges over many further k-points) on 16 vCPUs (AMD EPYC).", "Together these used 13 vCPU-minutes."]}}